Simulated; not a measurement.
{"formula": "Sc3TiO6", "space_group": "P-1", "property": "a calculation that gave no result", "of": {"calculation": "a core-hole calculation", "settings": {"element": "O", "functional": "r2scan+u"}}, "method": {"name": "a core-hole calculation in r²SCAN+U, for the crystal as relaxed in r²SCAN+U (U = 1.4 eV on Ti)", "program": "dft"}, "notes": ["The remaining notes are on the crystal's structure and ground state.", "The crystal's structure is within 0.1 Å of space group R-3.", "r²SCAN+U can choose the wrong magnetic order, or give one to a crystal that really has none.", "A U can give moments to a compound with one d electron that really has none, as it does the metal SrVO₃, and VO₂, whose ions really pair.", "With a U, an order of the d orbitals can distort a crystal far more than it really does."], "caution": "The crystal's structure or ground state is in some doubt; see the notes after the results.", "structure": {"cell": {"a": 6.137, "b": 6.177, "c": 6.183, "alpha": 92.14, "beta": 92.21, "gamma": 91.6}, "sites": [["Sc", "2i", 0.0604, 0.5714, 0.7546], ["Sc", "2i", 0.2471, 0.9408, 0.4324], ["Sc", "2i", 0.4313, 0.2492, 0.9384], ["Ti", "1a", 0, 0, 0], ["Ti", "1h", 0.5, 0.5, 0.5], ["O", "2i", 0.0347, 0.9004, 0.684], ["O", "2i", 0.0985, 0.3133, 0.9634], ["O", "2i", 0.1914, 0.5869, 0.4256], ["O", "2i", 0.3105, 0.9667, 0.0961], ["O", "2i", 0.4081, 0.5748, 0.8143], ["O", "2i", 0.4253, 0.1859, 0.5923]], "relaxed_in": "r²SCAN+U (U = 1.4 eV on Ti)", "starting_structure": "a calculated one from the Alexandria database"}, "ground_state": {"method": "r²SCAN+U", "program": "dft", "energy_above_hull_meV_per_atom": 4, "magnetic_order": "ferromagnetic", "kind_of_order_is_decided_in_this_method": false}, "notes_on_the_results": {"notes": ["The DFT code gave no binding energy, since with the hole the supercell's moments or occupations changed by more than it allows for a hole.", "The remaining notes are on the crystal's structure and ground state.", "The crystal's relaxation began in space group R-3 with 20 atoms in the primitive cell, and didn't keep that symmetry.", "The magnetic order is undecided, since the lowest states are too close to rank with confidence.", "The gap depends on the order: in r²SCAN+U and on the same k-points, another state, with opposed spins and no net moment, has a gap that is 0.16 eV wider."]}, "run_times": {"this_calculation": ["r²SCAN+U single point (20 atoms, 54 k-points, spin-polarised): 16 s on 16 vCPUs (AMD EPYC).", "PBEsol+U DFPT permittivity and Born charges with their ground state (20 atoms, 90 k-points, further k-points of its own for the field's response, spin-polarised): 5.5 min on 16 vCPUs (AMD EPYC).", "pydefect, image-charge correction: 2 s on 4 vCPUs (Intel Xeon).", "r²SCAN+U ΔSCF core-level binding energy from a ground state and a core-hole run, 2 runs (40 atoms, 3×3×3 k-mesh, spin-polarised): 2.2 to 2.5 min each on 16 vCPUs (AMD EPYC).", "r²SCAN+U ΔSCF core-level binding energy from a ground state and a core-hole run, with its final state rejected (40 atoms, 3×3×3 k-mesh, spin-polarised): 3.4 min on 16 vCPUs (AMD EPYC).", "Together these used 3.7 vCPU-hours."]}}